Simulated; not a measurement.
{"formula": "Ni3Ir3Ga2", "space_group": "Pmmm", "property": "magnetic ground state among collinear orders", "method": {"name": "r²SCAN", "program": "dft", "known_error": "On metals of V to Ni other than oxides and halides in our tests, it told rightly whether a magnet has a net moment or is an antiferromagnet in 82 of 96, made strong magnets' net moments 14% too large on average, and gave moments to 13 of 22 that have no magnetic order. Its competing phases and elements may have used any of our builds. Put on one zero, their energies agreed within 0.13 meV per atom in nine of ten, but about one magnetic run in fifty ended in another state."}, "notes": ["The moments are spins alone, and a site's is that within a sphere whose radius is about 0.4 of its atom's shortest bond.", "A label such as Ni1 counts that element's sites, in the structure's order.", "The values with spin–orbit coupling rest on a further run, with no atom moved and the spins started along c. All the others leave it out.", "Plain r²SCAN's moments in the antiferromagnetic metals that we tested were about right where the measured ones are large, but 1 to 2 μB too high where those are about 2 μB or less. Plain r²SCAN also gives moments, small or large, to many metals that have no magnetic order."], "caution": "Some of these results are doubtful; see the notes after them.", "values": {"magnetic_order": "antiferromagnetic", "kind_of_order_is_decided_in_this_method": false, "net_moment_μB_per_formula_unit": 0.0, "site_moments_μB": {"Ni1": [0.31, -0.31], "Ni2": [0.78, -0.78], "Ir1": [0.3, -0.3]}, "with_spin_orbit": {"sizes_of_spin_moments_μB": {"Ni": {"from": 0.26, "to": 0.71}, "Ir": {"from": 0.0, "to": 0.26}}}, "without_it_on_the_same_k_points": {"sizes_of_spin_moments_μB": {"Ni": {"from": 0.29, "to": 0.76}, "Ir": {"from": 0.0, "to": 0.29}}}, "list_of_orders": [{"order": "parallel spins (0.3 μB on Ir)", "energy_meV_per_magnetic_atom": 0}, {"order": "the ground state's order (spins opposed in none of the Ni1–Ni2 pairs at 2.52 Å, none of the Ni2–Ni2 pairs at 3.03 Å and half of the Ni1–Ni1 pairs at 4.16 Å)", "energy_meV_per_magnetic_atom": 2.6}, {"order": "spins opposed in half of the Ni1–Ni2 pairs at 2.52 Å, all of the Ni2–Ni2 pairs at 3.03 Å and none of the Ni1–Ni1 pairs at 4.16 Å (0.1 μB on Ir)", "energy_meV_per_magnetic_atom": 7.5}]}, "structure": {"cell": {"a": 4.164, "b": 4.177, "c": 5.855}, "sites": [["Ni", "1a", 0, 0, 0], ["Ni", "2s", 0.5, 0, 0.2407], ["Ir", "1c", 0, 0, 0.5], ["Ir", "1f", 0.5, 0.5, 0], ["Ir", "1h", 0.5, 0.5, 0.5], ["Ga", "2r", 0, 0.5, 0.2444]], "relaxed_in": "r²SCAN", "starting_structure": "a calculated one from the Alexandria database"}, "ground_state": {"method": "r²SCAN", "program": "dft", "energy_above_hull_meV_per_atom": 48}, "notes_on_the_results": {"notes": ["By their coarse meshes of k-points, the list's energies can be several meV off.", "The magnetic order is undecided, since the lowest states are too close to rank with confidence. One of them has a net moment of 2.4 μB per formula unit, and the values are for another. Spins are parallel out to 3.04 Å, and opposed in half of the Ni2–Ni2 pairs at 4.17 Å and in half at 5.03 Å. That leaves out the Ni atoms with smaller moments. The spins form alternating (010) layers, 4.2 Å apart.", "This is the lowest state found from 29 collinear starts. The list's distances and energies, per magnetic atom, are from rougher runs with fewer k-points, on the structure relaxed from parallel spins. With the two compared states relaxed and with the full k-points, this state lies 2.7 meV per magnetic atom below parallel spins. The list leaves out further states, from +8.8 up. The atoms that count as magnetic here are 2/3 of the Ni."]}}